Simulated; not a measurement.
{"formula": "K3VO3S", "space_group": "P2_1/m", "property": "dielectric response", "method": {"name": "r²SCAN perturbation theory, at 0 K", "program": "dft", "known_error": "In our tests against measurements, in r²SCAN, electronic permittivities under 5, in transition metals' compounds, were typically 10% off (4 crystals), and static ones under 20 were 4% off (85, mostly measured at room temperature)."}, "notes": ["The indices and the reflectance, at normal incidence, hold well below the gap and above the vibrations, and the polarisability is by Clausius and Mossotti's relation. A single permittivity is a mean over directions, and the single index and the reflectance follow from the mean electronic permittivity. The principal indices are listed lowest first, and the birefringence is their spread.", "Tensors have x along a and y in the plane of a and b, and a Born tensor is that of the atom at its site's listed position, with a row for each direction of the field. An element's sites are numbered in the structure's order.", "The listed frequencies are harmonic, at Γ and transverse, with each degenerate set given once. Stability away from Γ wasn't calculated.", "The remaining notes are on the crystal's structure and ground state.", "In a chromate or an alkali metal's vanadate, the gap in r²SCAN can be too wide, as four were by 15 to 23% in our tests."], "structure": {"cell": {"a": 6.595, "b": 5.872, "c": 8.77, "beta": 103.12}, "sites": [["K", "2e", 0.1865, 0.25, 0.0313], ["K", "2e", 0.2551, 0.25, 0.4996], ["K", "2e", 0.7194, 0.25, 0.223], ["V", "2e", 0.8019, 0.25, 0.709], ["O", "2e", 0.6891, 0.25, 0.5157], ["O", "4f", 0.0485, 0.5161, 0.2425], ["S", "2e", 0.5556, 0.25, 0.8475]], "relaxed_in": "r²SCAN", "starting_structure": "a calculated one from the Materials Project"}, "values": {"static_permittivity": 6.9, "electronic_permittivity": 2.91, "ionic_permittivity": 3.99, "refractive_index": 1.71, "principal_refractive_indices": [1.67, 1.671, 1.773], "birefringence": 0.104, "reflectance_below_the_gap": 0.068, "electronic_polarisability_Å3_per_formula_unit": 15.3, "static_permittivity_tensor": [[7.36, 0, -0.55], [0, 7.19, 0], [-0.55, 0, 6.15]], "electronic_permittivity_tensor": [[3.02, 0, -0.17], [0, 2.79, 0], [-0.17, 0, 2.92]], "born_charges_e": [{"site": "K1", "mean": 1.17, "tensor": [[1.08, 0, 0.16], [0, 1.2, 0], [-0.04, 0, 1.22]]}, {"site": "K2", "mean": 1.15, "tensor": [[1.09, 0, -0.04], [0, 1.21, 0], [0.13, 0, 1.14]]}, {"site": "K3", "mean": 1.3, "tensor": [[1.33, 0, -0.04], [0, 1.27, 0], [-0.06, 0, 1.3]]}, {"site": "V", "mean": 2.7, "tensor": [[2.75, 0, -0.07], [0, 2.61, 0], [-0.05, 0, 2.74]]}, {"site": "O1", "mean": -1.56, "tensor": [[-0.84, 0, -0.01], [0, -0.83, 0], [-0.38, 0, -3.02]]}, {"site": "O2", "mean": -1.59, "tensor": [[-1.66, -1.01, -0.32], [-0.92, -2.19, -0.38], [-0.12, -0.21, -0.92]]}, {"site": "S", "mean": -1.57, "tensor": [[-2.08, 0, 0.65], [0, -1.09, 0], [0.65, 0, -1.53]]}], "infrared_active_frequencies_cm-1": [75, 80, 98, 105, 110, 127, 128, 139, 148, 155, 160, 172, 254, 271, 321, 342, 374, 458, 843, 865, 878], "permittivity_that_each_adds": [0.47, 0.01, 0.17, 0.04, 0.0, 0.54, 0.47, 0.7, 0.17, 0.46, 0.01, 0.51, 0.0, 0.0, 0.0, 0.0, 0.01, 0.15, 0.11, 0.06, 0.1], "other_optical_frequencies_cm-1": [59, 69, 86, 88, 92, 101, 112, 120, 121, 133, 135, 145, 154, 161, 169, 257, 267, 335, 350, 366, 470, 847, 867, 876], "highest_polar_longitudinal_frequency_cm-1": 926}, "ground_state": {"method": "r²SCAN", "program": "dft", "energy_above_hull_meV_per_atom": 0, "magnetic_order": "none"}, "notes_on_the_results": {"notes": ["Of the 3.99 that the ions add to the mean permittivity, 0.70 comes from the vibration at 139 cm⁻¹ (kinetic energy 52% K, 37% O and 10% V), 0.54 from that at 127 cm⁻¹ (76% K) and 0.51 from that at 172 cm⁻¹ (61% K and 26% S). The lowest vibration that adds 0.1 or more is at 75 cm⁻¹ (86% K), and adds 0.47. The polar vibrations' mean frequency, weighted by what each adds and taken over inverse squares, is 126 cm⁻¹.", "The lowest optical vibration's kinetic energy is 56% K, 19% O and 18% S, and the highest one's 69% O and 31% V.", "The structure's symmetry forbids piezoelectricity."]}, "run_times": {"this_property": ["r²SCAN DFPT Γ-point phonons, permittivity and Born charges with their ground state (16 atoms, 36 k-points, further k-points of its own for the field's response): 24 s on 16 vCPUs (AMD EPYC)."]}}